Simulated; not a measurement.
{"material": "amorphous Ti₄₈Zr₂₉Si₂₃ oxide", "nominal_atomic_percent": {"O": 66.67, "Si": 7.67, "Ti": 16.0, "Zr": 9.67}, "how_its_cells_were_made": "The learned potential PET-MAD-S 1.6 cooled 6 melts of about 100 atoms (starting temperature 3200 to 4200 K) at 71 to 93 K/ps, with its pressure corrected to DFT's, to 45% of their starting temperature, and then to 300 K in a few ps. VASP, in r²SCAN+rVV10 without spin, then relaxed each glass's atoms and volume at 0 K. Springs kept the hot anions from pairing. So fast a quench leaves more disorder than a real glass has, and the composition may really crystallise or unmix.", "cell": "Number 5 of 6. One cell's values scatter about the glass's.", "atoms_in_the_cell": {"O": 66, "Si": 7, "Ti": 16, "Zr": 10}, "structure": {"method": "A learned potential's quench, last relaxed in r²SCAN+rVV10 by our DFT code.", "cubic_cell_side_angstrom": 10.604, "positions_angstrom": {"O": [[9.99, 7.84, 7.29], [7.52, 10.42, 5.17], [1.86, 4.24, 3.35], [2.75, 6.83, 5.0], [0.52, 2.78, 9.08], [2.02, 3.15, 7.13], [10.07, 8.03, 1.74], [10.19, 2.54, 1.21], [10.31, 10.36, 4.84], [3.65, 2.45, 4.96], [7.55, 9.37, 9.01], [6.35, 0.91, 10.38], [1.88, 6.84, 8.24], [3.54, 6.24, 0.13], [4.12, 3.46, 2.25], [1.14, 1.78, 4.2], [6.08, 5.27, 0.51], [10.39, 5.55, 8.72], [10.48, 1.88, 6.51], [5.18, 9.99, 5.9], [2.02, 8.54, 0.89], [4.07, 5.16, 8.49], [5.25, 10.24, 8.41], [8.05, 8.48, 3.84], [8.85, 3.63, 9.08], [9.19, 2.06, 4.04], [0.39, 7.8, 4.64], [1.76, 6.66, 2.57], [6.17, 1.95, 2.43], [5.47, 7.64, 4.59], [4.85, 5.06, 4.17], [5.42, 7.68, 9.63], [7.44, 6.79, 2.08], [0.65, 10.36, 8.4], [0.59, 5.17, 6.06], [2.11, 9.14, 6.12], [6.33, 3.81, 8.82], [2.7, 1.39, 1.94], [4.26, 2.9, 10.09], [1.79, 3.65, 0.57], [2.55, 9.13, 3.54], [9.09, 0.7, 9.63], [7.26, 8.21, 6.65], [9.01, 10.21, 7.12], [4.56, 7.54, 2.02], [9.59, 5.59, 3.32], [8.44, 10.56, 2.02], [8.68, 4.12, 6.3], [2.96, 0.92, 7.11], [6.29, 2.86, 5.0], [7.55, 6.23, 8.95], [4.51, 7.52, 7.24], [4.35, 10.2, 0.64], [8.88, 5.13, 0.81], [6.09, 5.62, 6.6], [0.86, 6.04, 0.48], [7.26, 1.74, 7.65], [6.85, 8.74, 0.86], [4.63, 2.94, 7.34], [0.07, 8.26, 9.62], [7.44, 4.2, 2.87], [0.54, 10.6, 0.71], [2.24, 0.98, 9.8], [3.03, 8.92, 9.09], [5.15, 10.0, 3.09], [7.6, 2.91, 0.46]], "Si": [[4.7, 3.73, 8.81], [1.96, 8.29, 4.79], [3.31, 2.41, 6.53], [0.29, 7.09, 8.42], [0.92, 7.42, 1.37], [10.34, 1.36, 4.94], [8.33, 5.47, 2.34]], "Ti": [[5.92, 9.75, 10.08], [3.76, 9.14, 2.17], [5.87, 7.06, 0.83], [7.49, 4.77, 10.05], [4.61, 6.38, 5.38], [5.77, 3.59, 3.47], [9.41, 9.64, 8.76], [6.42, 7.08, 7.76], [8.39, 8.73, 2.08], [1.21, 1.61, 0.74], [1.33, 1.46, 8.13], [6.18, 9.37, 4.43], [7.86, 1.96, 9.5], [1.61, 9.71, 9.99], [3.53, 6.86, 9.02], [2.56, 2.54, 3.49]], "Zr": [[10.55, 4.29, 10.49], [0.73, 5.74, 4.24], [4.75, 1.68, 1.02], [10.37, 3.91, 7.27], [6.89, 3.62, 6.69], [2.79, 5.06, 1.54], [8.35, 1.92, 2.22], [6.91, 10.41, 7.12], [9.26, 8.87, 5.54], [3.68, 9.52, 7.23]]}}, "density": {"method": "The volume that VASP's r²SCAN+rVV10 gave after the learned potential's quench.", "known_error": "It was 4% from the measured density (root mean square) in 45 oxide glasses and dense films.", "g_per_cm3": 4.08}, "thermal_conductivity": {"method": "Calculated by the harmonic theory of Allen and Feldman, in r²SCAN+rVV10 without spin, by our plane-wave PAW DFT code. That relaxed the cell's atoms again at its volume, to 0.003 eV/Å, and found its force constants by perturbation theory, at 500 eV and Γ. They were interpolated to 4×4×4 wavevectors, with the long-ranged forces of the Born charges. A mode's diffusivity sums its couplings to the others by the heat flux, and we gave that sum's delta function a Gaussian's standard deviation of 1.3 meV, which is four spacings of the lower half of the modes. The modes have Bose–Einstein statistics, and the structure is frozen at every temperature. Anharmonicity, the long free paths of sound waves, any electrons' heat and a film's interfaces are left out.", "known_error": "It usually reads low, and it failed its check on films. For about 55 bulk oxide glasses at room temperature, it gave a median 0.8 of the measured value, and 0.65 to 1.1 for eight in ten. About a quarter of those were measured as diffusivities, which we multiplied by our own heat capacities. For 19 oxide and nitride films the median was 0.8 too, but that range was 0.5 to 1.6, and it predicted the changes between one laboratory's films no better than assuming none. In–Zn and In–Ga–Zn oxides read 0.45 to 0.75, and no oxide of Hf or Zr could be checked. Other temperatures are nearly unchecked, and the cold values can be much lower still, as Si₃N₄'s was at 100 K.", "at_300_k_w_per_m_k": 0.982, "along_x_y_and_z_at_300_k_w_per_m_k": [0.974, 0.989, 0.983], "by_temperature_w_per_m_k": {"100 K": 0.459, "150 K": 0.656, "200 K": 0.8, "250 K": 0.905, "300 K": 0.982, "400 K": 1.08, "500 K": 1.14, "600 K": 1.18}}, "dielectric_response": {"method": "Perturbation theory in r²SCAN+rVV10 by our DFT code, on a shifted 2×2×2 mesh, with the ions' part from the harmonic modes at Γ. One soft mode can dominate that part in a cell.", "known_error": "These weren't themselves checked against measurements. In 356 oxide cells both constants were a median 2% above those of a method in VASP, whose static constant erred by about 25% against measured oxides. That one was 1.6 to 1.8 times too high for five of nine films with much La or Zr, and only 0.4 to 0.6 of the four highest measured constants, those of Nb₂O₅, SrTa₂O₆, LaLuO₃ and a bismuth borate.", "electronic_dielectric_constant": 4.45, "static_dielectric_constant": 19.3, "mean_born_charges_e": {"O": -2.4, "Si": 4.01, "Ti": 4.85, "Zr": 5.28}}, "run_times": ["r²SCAN+rVV10 relaxation, perturbation theory with a field and Allen–Feldman sums in our DFT code (99 atoms): 471 s on 16 vCPUs (AMD EPYC)."]}